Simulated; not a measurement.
{"formula": "InSn4", "space_group": "Cmmm", "property": "electric field gradients and quadrupole couplings", "method": {"name": "r²SCAN", "program": "dft", "known_error": "In our tests on 74 crystals, 83 quadrupole couplings of various elements lay typically 10% from the measured ones, and within 25% four times in five, though small ones can be far off."}, "notes": ["The gradients are for atoms at rest. Vzz is the tensor's principal value of largest size. A coupling is the size of eQVzz/h, for the isotope's tabulated quadrupole moment Q (Stone, IAEA, INDC(NDS)-0833, 2021). A site's number counts its element's sites in the structure's order.", "Spin–orbit coupling is left out, which can move the gradients at and beside In and Sn. In our tests it moved some heavy elements' by next to nothing, and Bi's in Bi₂Se₃ by over half.", "The remaining notes are on the crystal's structure and ground state.", "r²SCAN puts grey tin, the reference for Sn, about 0.1 eV per atom too far below white tin, the metal (against the real difference in Mehl et al., arXiv:2010.07168). So a metal's formation energy can be about 0.1 eV too high for each Sn atom, as our fit to measured intermetallics also finds, with a wide scatter. That changes its energy above the hull only where elemental Sn is a competing phase."], "caution": "Some of these results are doubtful; see the notes after them.", "values": {"sites": {"In": {"Vzz_1e21_V_per_m2": -6.42, "asymmetry": 0.04, "Vzz_axis": "along c (towards a neighbouring In)", "isotope": "115In", "quadrupole_coupling_size_MHz": 120, "highest_NQR_line_MHz": 20.0}, "Sn1": {"Vzz_1e21_V_per_m2": -7.9, "asymmetry": 0.06}, "Sn2": {"Vzz_1e21_V_per_m2": -7.0, "asymmetry": 0.07}}}, "structure": {"cell": {"a": 3.225, "b": 28.01, "c": 3.032}, "sites": [["In", "2a", 0, 0, 0], ["Sn", "4i", 0, 0.2, 0], ["Sn", "4i", 0, 0.3997, 0]], "relaxed_in": "r²SCAN", "starting_structure": "a calculated one from the Alexandria database"}, "ground_state": {"method": "r²SCAN", "program": "dft", "energy_above_hull_meV_per_atom": 108, "magnetic_order": "none"}, "notes_on_the_results": {"notes": ["By Löwdin's projections, In's p orbital along the axis of Vzz holds 0.66 electrons, and the two across it 0.57 each on average. These counts move charge from anions to cations, so they compare only between sites with like neighbours, and to about 0.03 electron. In our tests an imbalance of under 0.2 electron followed the gradient poorly.", "At Sn1 and Sn2, a coarser mesh of k-points may change the gradient by up to a quarter, or by 0.04 × 10²¹ V/m² where it is small."]}, "run_times": {"this_property": ["r²SCAN single point with electric field gradients (5 atoms, 2,736 k-points): 17 s on 16 vCPUs (Intel Xeon).", "r²SCAN single point with electric field gradients (5 atoms, 1,386 k-points): 52 s on 4 vCPUs (Intel Xeon).", "r²SCAN single point (5 atoms, 720 k-points): 37 s on 4 vCPUs (Intel Xeon).", "Together these used 10 vCPU-minutes."]}}